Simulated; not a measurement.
{"material": "amorphous Ga₂₆Ge₁₂Se₆₂", "nominal_atomic_percent": {"Ga": 26.0, "Ge": 12.0, "Se": 62.0}, "how_its_cells_were_made": "A learned potential (a NEP) cooled 6 melts of about 100 atoms (starting temperature 1200 K) at 0.7 K/ps, under 0.3 GPa, and another, PET-MAD, annealed them. VASP, in r²SCAN+rVV10 without spin, then relaxed each glass's atoms and volume at 0 K. The melts were cooled under a load, which was chosen to bring six trial glasses near their measured densities. So fast a quench leaves more disorder than a real glass has, and the composition may really crystallise or unmix.", "cell": "Number 5 of 6. One cell's values scatter about the glass's.", "atoms_in_the_cell": {"Ga": 26, "Ge": 12, "Se": 62}, "structure": {"method": "A learned potential's quench, last relaxed in r²SCAN+rVV10 by our DFT code.", "cubic_cell_side_angstrom": 14.064, "positions_angstrom": {"Ga": [[9.23, 12.9, 1.71], [10.57, 4.14, 4.05], [4.6, 3.06, 2.1], [7.09, 1.55, 8.46], [8.18, 2.1, 2.8], [1.43, 3.69, 1.85], [1.35, 13.66, 6.11], [13.24, 9.71, 7.96], [12.33, 6.66, 5.51], [9.85, 13.77, 12.54], [6.74, 10.89, 0.53], [5.81, 5.64, 7.75], [7.66, 5.36, 0.5], [7.08, 10.18, 4.19], [3.83, 10.53, 13.59], [12.06, 5.66, 1.58], [0.06, 5.84, 12.95], [12.81, 3.77, 10.45], [4.68, 3.97, 13.32], [4.66, 13.45, 5.78], [0.63, 10.54, 1.9], [1.31, 8.79, 5.72], [0.43, 7.4, 9.75], [11.65, 10.55, 13.96], [3.66, 9.93, 2.62], [12.71, 12.43, 10.68]], "Ge": [[4.17, 0.59, 8.72], [11.63, 6.18, 8.81], [5.53, 0.6, 13.95], [8.3, 12.64, 7.12], [11.79, 13.41, 6.72], [10.53, 1.19, 9.72], [1.85, 1.96, 4.4], [7.08, 9.0, 7.44], [4.63, 7.56, 5.26], [4.11, 3.96, 9.81], [0.88, 12.36, 12.9], [9.42, 7.54, 13.46]], "Se": [[4.68, 11.87, 1.5], [2.39, 6.88, 4.88], [5.34, 5.23, 1.27], [4.76, 9.29, 6.82], [12.72, 1.76, 9.12], [13.54, 12.73, 5.08], [2.8, 1.96, 10.07], [7.69, 13.2, 13.78], [13.36, 10.59, 12.18], [13.86, 4.86, 5.21], [8.51, 10.59, 2.16], [13.38, 12.06, 8.42], [3.18, 12.69, 7.65], [2.32, 9.04, 0.81], [6.07, 5.74, 5.36], [10.28, 11.59, 6.13], [10.95, 6.54, 3.53], [10.28, 12.81, 10.33], [1.53, 9.05, 8.23], [2.91, 11.82, 11.85], [1.26, 7.59, 11.91], [2.96, 13.9, 4.07], [5.24, 1.59, 6.74], [6.07, 14.02, 9.94], [2.97, 2.51, 0.3], [12.47, 9.77, 2.0], [1.35, 1.94, 6.67], [12.96, 9.04, 5.62], [8.91, 3.19, 0.65], [0.95, 12.78, 1.13], [11.2, 3.36, 1.72], [9.84, 1.97, 11.83], [0.14, 1.94, 2.77], [13.99, 0.08, 11.7], [7.16, 7.2, 8.93], [8.53, 7.29, 1.55], [10.39, 6.39, 6.9], [7.44, 10.9, 8.68], [6.59, 2.57, 12.93], [3.91, 5.37, 11.65], [10.71, 4.93, 10.51], [8.31, 3.65, 4.55], [3.42, 5.26, 8.01], [14.06, 3.58, 12.42], [5.87, 9.42, 13.02], [9.34, 1.88, 7.83], [9.59, 0.33, 3.44], [5.96, 1.17, 2.45], [6.49, 3.78, 9.37], [5.5, 8.54, 3.17], [12.14, 3.29, 5.61], [0.47, 5.85, 1.38], [6.67, 12.45, 4.97], [12.14, 8.41, 9.7], [1.94, 10.64, 4.15], [7.99, 6.08, 12.29], [11.81, 6.9, 13.63], [13.91, 5.3, 8.69], [11.24, 12.98, 0.29], [3.12, 3.9, 3.79], [8.42, 8.79, 5.51], [9.7, 9.77, 12.74]]}}, "density": {"method": "The volume that VASP's r²SCAN+rVV10 gave after the learned potential's quench.", "known_error": "It was about 4% under the measured density in 32 chalcogenide glasses and films.", "g_per_cm3": 4.53}, "thermal_conductivity": {"method": "Calculated by the harmonic theory of Allen and Feldman, in r²SCAN+rVV10 without spin, by our plane-wave PAW DFT code. That relaxed the cell's atoms again at its volume, to 0.003 eV/Å, and found its force constants by perturbation theory, at 420 eV and Γ. They were interpolated to 4×4×4 wavevectors, with the long-ranged forces of the Born charges. A mode's diffusivity sums its couplings to the others by the heat flux, and we gave that sum's delta function a Gaussian's standard deviation of 0.46 meV, which is four spacings of the lower half of the modes. The modes have Bose–Einstein statistics, and the structure is frozen at every temperature. Anharmonicity, the long free paths of sound waves, any electrons' heat and a film's interfaces are left out.", "known_error": "It usually reads low, and it failed its check on changes. For about 35 chalcogenide glasses and films at room temperature, it gave a median of about 0.75 of the measured value, and 0.6 to 1.15 for eight in ten. Most bulk selenides read about 0.7, as did Ge₂Sb₂Te₅, the best-measured film, while one laboratory's films and two Te-rich glasses mostly read high. It followed the changes among bulk Ge–Ga–Se glasses, but among like tellurides it did worse than assuming none. Other temperatures are unchecked, and many such glasses soften or crystallise below 600 K.", "at_300_k_w_per_m_k": 0.181, "along_x_y_and_z_at_300_k_w_per_m_k": [0.198, 0.176, 0.169], "by_temperature_w_per_m_k": {"100 K": 0.156, "150 K": 0.169, "200 K": 0.176, "250 K": 0.179, "300 K": 0.181, "400 K": 0.183, "500 K": 0.184, "600 K": 0.184}}, "dielectric_response": {"method": "Perturbation theory in r²SCAN+rVV10 by our DFT code, on one shifted k-point, with the ions' part from the harmonic modes at Γ. One soft mode can dominate that part in a cell.", "known_error": "These weren't checked against measurements, and defect levels in a quenched cell's gap can inflate them. In 99 chalcogenide cells the electronic constant was a median 6% above that of a method in VASP, and the static one 9%.", "electronic_dielectric_constant": 6.54, "static_dielectric_constant": 10.2, "mean_born_charges_e": {"Ga": 2.38, "Ge": 2.32, "Se": -1.45}}, "run_times": ["r²SCAN+rVV10 relaxation, perturbation theory with a field and Allen–Feldman sums in our DFT code (100 atoms): 3,383 s on 16 vCPUs (AMD EPYC)."]}